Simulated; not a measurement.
{"material": "amorphous SiO₂/largely crystalline HfO₂ with an oxide layer of 75% Y and 25% Ta", "family": "dipole layers between amorphous silica and largely crystalline hafnia", "design": {"dopant": "Y", "codopant": "Ta", "share": 25}, "added_cations_1e14_per_cm2": {"Ta": 1.81, "Y": 5.44}, "method": "Learned potentials made this structure. NEP89 quenched the two films, and PET-MAD relaxed them, and then, with every mass set to 25 u, melted the middle of the stack at 5000 K, held it at 3200 K for 4.5 ps, cooled it to 1400 K in 9 ps and then to 100 K, and relaxed it. r²SCAN at 500 eV (PAW, Γ point, dipole correction) then relaxed it for up to 12 steps, towards 0.12 eV/Å. Atoms tagged 0 stayed where the potentials put them, and those tagged 2 moved as one body. The undoped stacks' and crystalline oxides' values were calculated beforehand in the DFT code, with the same PAW files. A threshold shift is the vacuum step of a blank, which is the same stack with a layer of HfO₂, less this stack's.", "check_against_measurements": "This method missed its check: for six elements, differences between mean shifts were 0.32 V off, where 0.25 was allowed and predicting no change gives 0.44. That supports a large change's direction, and not its size. The other quantities are unchecked. Measured with Y alone, in other stacks: −0.14 V for 0.1 nm of its oxide, and −0.22 V for 0.7 nm (Zheng et al., IEEE Transactions on Electron Devices, 2022).", "limits": "There is no silicon channel, gate metal or fixed charge, and the layer was put at the interface by hand. The potentials have no explicit long-range electrostatics. PET-MAD's energies favour large dipoles more than r²SCAN's do, so it probably exaggerates differences between layers. The slab's free faces can set its gap. The melt's height is fixed by an assumed volume for each oxide, which the added thickness mostly repeats.", "note": "This is one small glass. Its step scatters from glass to glass by 0.6 to 1.2 V, depending on the layer, so only the mean of many is a prediction. A state's shares are as the DFT code divides it among the atoms, and another division would give other shares.", "zero_of_the_shifts": "The blank only adds HfO₂ to HfO₂, which should shift nothing, yet its vacuum step lies 0.26 ± 0.05 V from that of the stack with no layer, for an unknown cause. So the zero of these shifts is unsure by about that much, and those from the blank were mostly more negative than the measured ones. This layer's mean shift is negative from the blank and positive from the stack with no layer, so the calculation doesn't show which way it moves a threshold.", "threshold_shift_of_all_cells_V": {"mean": -0.205, "standard_error": 0.072, "cells": 128, "mean_from_the_stack_with_no_layer": 0.06}, "r2SCAN": {"vacuum_step_hafnia_less_silica_eV": -0.838, "slab_gap_eV": 3.92, "highest_filled_state_shares": {"O": 0.96, "Si": 0.0, "Hf": 0.04, "Y": 0.0, "Ta": 0.0}, "lowest_empty_state_shares": {"O": 0.35, "Si": 0.0, "Hf": 0.09, "Y": 0.0, "Ta": 0.56}, "threshold_shift_V": -1.068, "largest_force_left_eV_per_angstrom": 0.201, "dopants": {"Ta": {"effective_coordination_number": 5.12, "oxygen_bond_angstrom": 1.945, "share_of_its_oxygens_on_Si": 0.1, "share_of_its_oxygens_on_Hf": 0.7}, "Y": {"effective_coordination_number": 4.97, "oxygen_bond_angstrom": 2.251, "share_of_its_oxygens_on_Si": 0.42, "share_of_its_oxygens_on_Hf": 0.5}}, "Si_O_Si_bridges": 44, "oxygens_on_one_Si": 8, "O_O_bonds": 0}, "structure_from_the_learned_potentials": {"cell_angstrom": [10.5, 10.5, 29.0], "elements": "O O O O O Si O Si O O O O Si O Si O Si O Si O O O O Si O Si Si Si O Si O O O Si O Si Si O Si Si O O Si O O Si O Si O O O O O O O Si Si O O O O Si O O O O O O Si O O Si O Hf O O O O Hf Hf O O Hf O O Hf O O Hf O Hf O O O O O Hf O Hf O O O O O O O Hf O O O Hf Hf Hf O O Hf O Hf Hf O O O Hf Hf Hf O O O O O O Hf Hf Hf O O Hf O O O O O O Hf Y Y Y O O O Y O Ta O O Ta O O O O Y O O Y O O", "tags": "0001011101010110011000000001011011100000001011011100110001011111101111011222212112112211212122221211222212212112211212122211112221121112111112121111111111111111111111", "positions_angstrom": [[1.98, 3.914, 7.868], [7.871, 2.614, 7.986], [5.545, 5.747, 6.49], [5.005, 7.769, 10.18], [4.013, 0.08, 5.91], [2.176, 1.254, 12.196], [3.492, 4.794, 10.358], [1.403, 4.078, 13.057], [9.98, 6.447, 5.108], [9.238, 1.963, 13.203], [4.756, 4.007, 8.257], [6.357, 0.794, 11.456], [0.583, 4.335, 8.597], [7.053, 9.352, 9.911], [3.657, 8.209, 10.995], [0.914, 9.46, 8.847], [7.845, 2.907, 6.371], [1.937, 2.863, 12.148], [2.122, 10.406, 9.466], [8.814, 4.104, 5.85], [8.344, 1.584, 5.535], [6.611, 7.559, 8.167], [1.002, 4.284, 5.454], [5.262, 9.753, 6.526], [1.362, 9.98, 6.334], [8.335, 0.04, 6.058], [10.143, 5.045, 5.948], [8.178, 9.029, 13.625], [5.351, 8.254, 5.902], [6.203, 4.318, 12.28], [1.598, 0.672, 13.579], [2.798, 0.661, 8.161], [10.262, 4.282, 12.729], [7.634, 10.481, 10.885], [3.802, 0.953, 12.363], [9.176, 7.733, 5.746], [5.084, 4.227, 6.688], [10.095, 8.07, 7.043], [2.203, 3.553, 6.28], [0.196, 9.522, 7.399], [6.27, 3.27, 6.12], [4.989, 9.603, 8.113], [5.067, 1.714, 11.702], [9.394, 0.018, 7.313], [8.618, 0.879, 9.939], [4.723, 3.919, 9.846], [2.123, 1.965, 5.975], [2.207, 5.627, 10.813], [8.334, 9.792, 12.194], [6.054, 4.441, 10.654], [6.756, 10.362, 6.397], [8.835, 9.25, 5.129], [2.45, 7.194, 10.609], [4.0, 8.305, 12.554], [10.26, 2.956, 8.77], [2.582, 0.539, 6.562], [6.294, 7.138, 6.619], [3.254, 9.571, 10.235], [7.734, 7.048, 5.939], [5.511, 5.471, 13.087], [8.708, 3.221, 10.718], [9.014, 3.25, 12.311], [7.78, 4.262, 12.776], [1.99, 5.438, 12.41], [1.589, 0.818, 10.72], [10.331, 5.324, 7.551], [4.563, 2.364, 10.302], [0.911, 5.103, 9.979], [8.838, 2.38, 9.315], [5.552, 2.883, 12.731], [3.7, 4.014, 5.872], [5.866, 8.62, 9.112], [8.341, 4.626, 15.591], [1.581, 7.452, 22.364], [5.078, 0.769, 23.892], [10.33, 1.082, 22.066], [5.077, 3.576, 23.83], [1.254, 9.543, 15.743], [8.581, 2.202, 22.359], [4.988, 0.898, 17.869], [3.104, 10.418, 17.99], [1.578, 0.769, 23.887], [3.344, 3.772, 19.775], [5.058, 2.575, 20.306], [5.082, 8.829, 23.838], [5.082, 7.453, 22.369], [3.408, 7.509, 18.279], [8.496, 2.473, 20.14], [3.331, 10.118, 23.464], [5.074, 10.28, 19.653], [10.332, 10.12, 23.462], [8.576, 7.704, 16.802], [3.33, 1.083, 22.072], [8.581, 6.016, 23.889], [5.076, 6.015, 23.892], [6.834, 8.861, 21.887], [1.53, 1.223, 18.465], [10.33, 6.335, 22.07], [8.609, 1.222, 18.372], [8.641, 7.618, 19.942], [1.579, 6.016, 23.885], [3.33, 6.336, 22.069], [1.577, 3.576, 23.825], [6.83, 6.337, 22.077], [4.968, 9.872, 16.46], [3.324, 3.606, 21.875], [10.328, 4.865, 23.454], [5.069, 7.875, 20.348], [10.33, 8.856, 21.884], [5.008, 4.606, 16.309], [10.251, 3.903, 19.78], [3.326, 4.866, 23.456], [5.079, 2.201, 22.363], [10.167, 5.573, 18.267], [3.362, 2.427, 18.289], [6.832, 10.119, 23.468], [8.574, 10.185, 19.93], [1.579, 2.201, 22.356], [6.723, 9.072, 19.785], [1.584, 8.827, 23.833], [8.579, 3.577, 23.828], [10.325, 3.607, 21.871], [1.641, 6.437, 18.638], [4.956, 6.061, 17.663], [10.363, 9.188, 19.71], [1.563, 10.223, 19.948], [6.828, 3.61, 21.877], [6.83, 1.087, 22.078], [8.582, 8.828, 23.841], [1.554, 4.958, 20.003], [2.938, 5.058, 17.832], [6.828, 4.866, 23.461], [6.687, 3.739, 19.743], [3.395, 9.022, 19.692], [8.437, 5.01, 19.962], [8.585, 0.77, 23.889], [6.63, 8.806, 16.492], [1.578, 2.446, 20.196], [5.003, 4.993, 19.488], [5.478, 7.252, 15.935], [6.57, 7.6, 18.298], [3.339, 8.859, 21.882], [1.584, 7.69, 20.237], [8.582, 7.455, 22.369], [3.072, 0.167, 15.427], [5.559, 7.42, 13.728], [9.214, 5.732, 14.199], [6.649, 2.37, 18.183], [1.655, 1.632, 16.345], [6.788, 9.306, 14.451], [10.275, 1.157, 15.021], [0.428, 8.019, 17.989], [8.392, 6.345, 18.473], [8.53, 1.608, 16.351], [7.015, 5.108, 17.954], [10.406, 8.36, 16.142], [7.005, 10.253, 17.95], [8.02, 7.423, 13.409], [10.28, 0.014, 18.045], [0.334, 6.863, 15.248], [3.097, 3.488, 16.231], [1.632, 3.926, 14.61], [10.31, 2.573, 18.321], [6.852, 3.312, 16.126], [4.598, 1.85, 16.021], [9.362, 9.451, 14.696]]}, "structure_after_r2SCAN": {"cell_angstrom": [10.5, 10.5, 29.0], "elements": "O O O O O Si O Si O O O O Si O Si O Si O Si O O O O Si O Si Si Si O Si O O O Si O Si Si O Si Si O O Si O O Si O Si O O O O O O O Si Si O O O O Si O O O O O O Si O O Si O Hf O O O O Hf Hf O O Hf O O Hf O O Hf O Hf O O O O O Hf O Hf O O O O O O O Hf O O O Hf Hf Hf O O Hf O Hf Hf O O O Hf Hf Hf O O O O O O Hf Hf Hf O O Hf O O O O O O Hf Y Y Y O O O Y O Ta O O Ta O O O O Y O O Y O O", "tags": "0001011101010110011000000001011011100000001011011100110001011111101111011222212112112211212122221211222212212112211212122211112221121112111112121111111111111111111111", "positions_angstrom": [[1.98, 3.914, 7.868], [7.871, 2.614, 7.986], [5.545, 5.747, 6.49], [4.989, 7.93, 10.2], [4.013, 0.08, 5.91], [1.859, 1.543, 12.1], [3.329, 5.01, 10.161], [0.995, 4.488, 12.822], [9.98, 6.447, 5.108], [9.039, 2.434, 12.955], [4.756, 4.007, 8.257], [5.939, 0.718, 11.159], [0.583, 4.335, 8.597], [7.133, 9.436, 9.744], [3.58, 8.323, 10.93], [0.914, 9.46, 8.847], [7.845, 2.907, 6.371], [1.617, 3.166, 12.134], [2.053, 10.502, 9.47], [8.814, 4.104, 5.85], [8.344, 1.584, 5.535], [6.611, 7.559, 8.167], [1.002, 4.284, 5.454], [5.262, 9.753, 6.526], [1.362, 9.98, 6.334], [8.335, 0.04, 6.058], [10.143, 5.045, 5.948], [7.648, 9.311, 13.525], [5.351, 8.254, 5.902], [5.963, 4.373, 12.326], [1.136, 0.958, 13.392], [2.798, 0.661, 8.161], [9.962, 4.795, 12.276], [7.407, 10.631, 10.773], [3.48, 1.239, 12.388], [9.176, 7.733, 5.746], [5.084, 4.227, 6.688], [10.095, 8.07, 7.043], [2.203, 3.553, 6.28], [0.196, 9.522, 7.399], [6.27, 3.27, 6.12], [4.989, 9.603, 8.113], [4.821, 1.769, 11.642], [9.394, 0.018, 7.313], [8.491, 1.09, 10.04], [4.544, 4.056, 9.827], [2.123, 1.965, 5.975], [2.087, 5.858, 10.659], [8.013, 10.044, 12.142], [5.761, 4.647, 10.74], [6.756, 10.362, 6.397], [8.835, 9.25, 5.129], [2.368, 7.396, 10.352], [3.817, 8.199, 12.495], [10.26, 2.956, 8.77], [2.582, 0.539, 6.562], [6.294, 7.138, 6.619], [3.183, 9.771, 10.349], [7.734, 7.048, 5.939], [5.199, 5.239, 13.411], [8.44, 3.565, 10.473], [8.771, 3.688, 12.044], [7.549, 4.608, 12.64], [1.872, 5.722, 12.257], [1.446, 1.05, 10.582], [10.331, 5.324, 7.551], [4.284, 2.545, 10.328], [0.799, 5.217, 9.918], [8.788, 2.502, 9.302], [5.6, 2.807, 12.636], [3.7, 4.014, 5.872], [5.894, 8.657, 9.091], [7.539, 5.408, 15.395], [0.731, 8.27, 22.071], [4.228, 1.587, 23.598], [9.48, 1.9, 21.772], [4.227, 4.394, 23.536], [0.497, 10.176, 15.639], [7.731, 3.02, 22.066], [4.242, 1.672, 17.605], [2.329, 11.154, 17.704], [0.728, 1.587, 23.594], [2.506, 4.544, 19.495], [4.237, 3.356, 20.0], [4.232, 9.647, 23.545], [4.232, 8.271, 22.075], [2.562, 8.258, 17.989], [7.66, 3.281, 19.815], [2.481, 10.936, 23.17], [4.265, 11.074, 19.372], [9.482, 10.938, 23.168], [7.817, 8.396, 16.624], [2.48, 1.901, 21.778], [7.731, 6.834, 23.596], [4.226, 6.833, 23.598], [5.984, 9.679, 21.593], [0.728, 1.981, 18.185], [9.48, 7.153, 21.776], [7.8, 2.016, 18.047], [7.798, 8.437, 19.718], [0.729, 6.834, 23.592], [2.48, 7.154, 21.776], [0.727, 4.394, 23.531], [5.98, 7.155, 21.783], [4.275, 10.612, 16.19], [2.474, 4.424, 21.581], [9.478, 5.683, 23.161], [4.227, 8.674, 20.042], [9.48, 9.674, 21.59], [4.177, 5.371, 16.084], [9.422, 4.681, 19.484], [2.476, 5.684, 23.162], [4.229, 3.019, 22.069], [9.336, 6.323, 18.041], [2.561, 3.156, 18.03], [5.982, 10.937, 23.174], [7.758, 11.021, 19.661], [0.729, 3.019, 22.062], [5.914, 9.886, 19.514], [0.734, 9.645, 23.54], [7.729, 4.395, 23.535], [9.475, 4.425, 21.578], [0.805, 7.179, 18.409], [4.103, 6.816, 17.474], [9.522, 10.009, 19.469], [0.739, 11.023, 19.661], [5.978, 4.428, 21.583], [5.98, 1.905, 21.785], [7.732, 9.646, 23.548], [0.721, 5.75, 19.783], [2.113, 5.769, 17.629], [5.978, 5.684, 23.167], [5.86, 4.519, 19.447], [2.569, 9.793, 19.397], [7.601, 5.804, 19.738], [7.735, 1.588, 23.596], [5.89, 9.512, 16.242], [0.735, 3.246, 19.894], [4.165, 5.781, 19.281], [4.731, 7.934, 15.801], [5.778, 8.388, 18.074], [2.489, 9.677, 21.588], [0.795, 8.484, 19.97], [7.732, 8.273, 22.076], [2.358, 0.748, 15.284], [5.254, 7.368, 13.799], [8.992, 6.008, 14.156], [5.834, 3.159, 17.842], [0.887, 2.318, 16.076], [6.171, 9.552, 14.168], [9.586, 1.644, 14.916], [-0.42, 8.786, 17.863], [7.538, 7.124, 18.27], [7.749, 2.332, 16.013], [6.158, 5.904, 17.737], [9.685, 8.947, 15.999], [6.241, 11.022, 17.672], [7.706, 7.696, 13.407], [9.46, 0.793, 17.735], [-0.205, 7.39, 15.316], [2.312, 4.188, 16.014], [0.806, 4.604, 14.397], [9.513, 3.352, 18.01], [5.994, 4.065, 15.723], [3.804, 2.582, 15.763], [8.653, 9.997, 14.625]]}, "run_times": ["melt and quench of 2 cells with the learned potential PET-MAD, 64 runs (166 atoms): 3,038 to 5,411 s each on 4 vCPUs (AMD EPYC).", "r²SCAN relaxation, 128 runs (166 atoms): 117 to 782 s each on 16 vCPUs (AMD EPYC, Intel Xeon).", "HSE06 single point, 4 runs (166 atoms): 373 to 841 s each on 16 vCPUs (AMD EPYC, Intel Xeon)."]}